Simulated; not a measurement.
{"formula": "Pt2CuSn", "space_group": "I4/mmm", "property": "Mössbauer parameters", "of": {"nucleus": "119Sn"}, "method": {"name": "r²SCAN", "program": "dft", "known_error": "In our tests its isomer shifts missed 27 measured ones by 0.12 mm/s on average, and its splittings were typically a quarter off, and too large for tin(II)."}, "notes": ["The parameters are for atoms at rest. Velocities are for the γ ray of 23.87 keV. The splitting has the sign of eQVzz, for the excited level's tabulated quadrupole moment Q of −132 mb (Stone, IAEA, INDC(NDS)-0833, 2021).", "The isomer shift is against CaSnO₃ or SnO₂, from the density at the nucleus by a straight line that is fitted to the measured shifts of 27 sites. How well it ranks similar crystals hasn't been tested.", "Spin–orbit coupling is left out, which can move the gradients at and beside Pt and Sn. In our tests it moved some heavy elements' by next to nothing, and Bi's in Bi₂Se₃ by over half."], "values": {"sites": {"Sn": {"isomer_shift_mm_per_s": 1.2, "quadrupole_splitting_mm_per_s": 0.41, "Vzz_1e21_V_per_m2": -5.0, "asymmetry": 0, "Vzz_axis": "along c"}}}, "structure": {"cell": {"a": 4.03, "c": 7.637}, "sites": [["Pt", "4d", 0, 0.5, 0.25], ["Cu", "2a", 0, 0, 0], ["Sn", "2b", 0, 0, 0.5]], "relaxed_in": "r²SCAN", "starting_structure": "a calculated one from the Alexandria database"}, "ground_state": {"method": "r²SCAN", "program": "dft", "energy_above_hull_meV_per_atom": 43, "magnetic_order": "none"}, "notes_on_the_results": {"notes": ["By Löwdin's projections, Sn's valence shell holds 1.39 s and 2.91 p electrons, of which the p orbital along the axis of Vzz holds 1.01 electrons, and the two across it 0.95 each on average. These counts move charge from anions to cations, so they compare only between sites with like neighbours, and to about 0.03 electron. In our tests an imbalance of under 0.2 electron followed the gradient poorly. In a few test crystals an s electron was worth about +3.6 mm/s of shift, and a p electron −0.4."]}, "run_times": {"this_property": ["r²SCAN single point with electric field gradients (4 atoms, 16,000 k-points): 20 s on 16 vCPUs (AMD EPYC).", "r²SCAN single point with electric field gradients (4 atoms, 6,400 k-points): 28 s on 4 vCPUs (AMD EPYC).", "r²SCAN single point (4 atoms, 3,456 k-points): 21 s on 4 vCPUs (AMD EPYC).", "Together these used 8.6 vCPU-minutes."]}}